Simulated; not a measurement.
{"formula": "Cd2OTe", "space_group": "I-42d", "property": "Pockels effect", "method": {"name": "r²SCAN perturbation theory for χ⁽²⁾, the Raman tensors, the Born charges and the vibrations at Γ, in a clamped cell at 0 K and at low optical frequency", "program": "The DFT code, with our own scripts for combining those by Veithen, Gonze and Ghosez's formula", "known_error": "The error of these figures isn't known, since our tests against measurement counted no such run."}, "notes": ["A direction in square brackets is a lattice vector's.", "The remaining notes are on the crystal's structure and ground state.", "The gap of an oxide of Zn, Cd, In or tetravalent Sn in r²SCAN is often half the real one."], "caution": "Some of these results are doubtful; see the notes after them.", "structure": {"cell": {"a": 5.796, "c": 11.328}, "sites": [["Cd", "8d", 0.1557, 0.25, 0.125], ["O", "4a", 0, 0, 0], ["Te", "4b", 0, 0, 0.5]], "relaxed_in": "r²SCAN", "starting_structure": "a calculated one from the Alexandria database"}, "values": {"largest_r_pm_per_V": null, "largest_n3r_pm_per_V": null, "largest_n3r_over_the_permittivity_along_the_field_pm_per_V": null}, "ground_state": {"method": "r²SCAN", "program": "dft", "energy_above_hull_meV_per_atom": 125, "magnetic_order": "none"}, "notes_on_the_results": {"notes": ["This run failed a check, so its figures are only in these notes, as calculated, and aren't given as values. In r²SCAN the gap is only 0.07 eV, under our limit of 0.3 eV, below which a response of third order may be far off. In r²SCAN the least direct gap is only 0.18 eV, under our limit of 0.7 eV, below which a response of third order depends strongly on the gap, and may not be converged. In r²SCAN the gap is only 0.07 eV, under our limit of 0.1 eV, below which the response to a field may not be converged.", "The electrons' response keeps r²SCAN's own gap, which is about 0.1 eV on its k-mesh, though a mesh can miss the band edges. The cell is clamped, as above its acoustic resonances, so the part that a piezoelectric strain adds is left out.", "r in pm/V, with its electrons' and its ions' parts in brackets, and x, y and z along a, b and c: r₆₃ = +15.2 (+15.2, −0.02), r₄₁ = +9.32 (+11.0, −1.72), and symmetry gives the rest.", "The largest coefficient for any polarisation of the light and direction of the field is 15.2 pm/V, for light polarised along [110] and a field along c. The clamped permittivity along that field is 17.7.", "Of that coefficient, taken as positive, the electrons give +15.2 pm/V and the ions −0.02. The ions' largest parts come from the vibrations at 125 cm⁻¹ (−0.47 pm/V, with its kinetic energy 57% on Cd and 43% on Te), 389 cm⁻¹ (+0.30 pm/V, with 90% on O) and 78 cm⁻¹ (+0.15 pm/V, with 72% on Cd and 22% on Te).", "The electrons' refractive index n at low frequency is 2.891 for light polarised across c and 3.394 along it. A field E changes the refractive index n by −n³rE/2.", "The product n³r reaches 375 pm/V, for light polarised at θ = 60° from z and φ = 45° from x, and a field along [111]. There n is 2.996 and r is 14.0 pm/V, of which the electrons give +14.8 pm/V and the ions −0.87. The ions' largest part comes from the vibration at 131 cm⁻¹ (−1.43 pm/V, with its kinetic energy 61% on Te and 39% on Cd).", "The ratio of n³r to the clamped permittivity along the field reaches 22.9 pm/V, for light polarised at θ = 51° from z and φ = 45° from x, and a field at θ = 54° from z and φ = 45° from x. There n is 3.065, the clamped permittivity is 16.0, and r is 12.7 pm/V, of which the electrons give +14.1 pm/V and the ions −1.37. The ions' largest parts come from the vibrations at 131 cm⁻¹ (−2.26 pm/V, with its kinetic energy 61% on Te and 39% on Cd) and 353 cm⁻¹ (−0.45 pm/V, with 95% on O).", "Spin–orbit coupling, which this response leaves out, closes the crystal's calculated gap, and if it closes the real one these values don't hold.", "The remaining notes are on the crystal's structure and ground state.", "Spin–orbit coupling takes the ground state's density of states at the Fermi level from 0.00 to 0.05 per eV per atom."]}, "run_times": {"this_property": ["r²SCAN DFPT Raman tensors and χ⁽²⁾ with their ground state (8 atoms, 4×4×4 k-mesh, 13×13×13 k-mesh for the density and further k-points of its own for the field's response): 5.3 min on 16 vCPUs (AMD EPYC).", "r²SCAN DFPT Γ-point phonons, permittivity and Born charges with their ground state (8 atoms, 200 k-points, 11×11×11 k-mesh for the density and further k-points of its own for the field's response): 83 s on 16 vCPUs (AMD EPYC).", "Together these used 1.8 vCPU-hours."]}}